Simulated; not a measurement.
{"formula": "Ti2GaAl3", "space_group": "Cmmm", "property": "electric field gradients and quadrupole couplings", "method": {"name": "r²SCAN", "program": "dft", "known_error": "In our tests on 74 crystals, 83 quadrupole couplings of various elements lay typically 10% from the measured ones, and within 25% four times in five, though small ones can be far off."}, "notes": ["The gradients are for atoms at rest. Vzz is the tensor's principal value of largest size. A coupling is the size of eQVzz/h, for the isotope's tabulated quadrupole moment Q (Stone, IAEA, INDC(NDS)-0833, 2021). A site's number counts its element's sites in the structure's order."], "caution": "Some of these results are doubtful; see the notes after them.", "structure": {"cell": {"a": 3.877, "b": 12.133, "c": 3.987}, "sites": [["Ti", "4i", 0, 0.3451, 0], ["Ga", "2a", 0, 0, 0], ["Al", "2c", 0.5, 0, 0.5], ["Al", "4j", 0, 0.1743, 0.5]], "relaxed_in": "r²SCAN", "starting_structure": "a guess, made by putting other elements into another crystal's structure, and relaxing or resizing it with learned potentials"}, "values": {"sites": {"Ti": {"Vzz_1e21_V_per_m2": 1.65, "asymmetry": 0.91, "isotope": "49Ti", "quadrupole_coupling_size_MHz": 9.83, "highest_NQR_line_MHz": 1.92}, "Ga": {"Vzz_1e21_V_per_m2": 7.54, "asymmetry": 0.45, "isotope": "69Ga", "quadrupole_coupling_size_MHz": 31.2, "highest_NQR_line_MHz": 16.1}, "Al1": {"Vzz_1e21_V_per_m2": 2.92, "asymmetry": 0.06, "Vzz_axis": "along a", "isotope": "27Al", "quadrupole_coupling_size_MHz": 10.4, "highest_NQR_line_MHz": 3.1}, "Al2": {"Vzz_1e21_V_per_m2": 1.88, "asymmetry": 0.61, "Vzz_axis": "along b", "isotope": "27Al", "quadrupole_coupling_size_MHz": 6.67, "highest_NQR_line_MHz": 1.88}}}, "ground_state": {"method": "r²SCAN", "program": "dft", "energy_above_hull_meV_per_atom": 1, "magnetic_order": "none"}, "notes_on_the_results": {"notes": ["By Löwdin's projections, Al1's p orbital along the axis of Vzz holds 0.61 electrons, and the two across it 0.80 each on average; Al2's p orbital along the axis of Vzz holds 0.69 electrons, and the two across it 0.83 each on average. These counts move charge from anions to cations, so they compare only between sites with like neighbours, and to about 0.03 electron. In our tests an imbalance of under 0.2 electron followed the gradient poorly.", "At Ti and Ga, a coarser mesh of k-points may change the gradient by up to a quarter, or by 0.04 × 10²¹ V/m² where it is small.", "Where the asymmetry is near 1, Vzz's sign and axis say little."]}, "run_times": {"this_property": ["r²SCAN single point with electric field gradients (6 atoms, 4,200 k-points): 18 s on 16 vCPUs (Intel Xeon).", "r²SCAN single point with electric field gradients (6 atoms, 2,080 k-points): 19 s on 4 vCPUs (AMD EPYC).", "r²SCAN single point (6 atoms, 972 k-points): 19 s on 4 vCPUs (AMD EPYC).", "Together these used 7.3 vCPU-minutes."]}}